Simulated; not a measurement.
{"film": "organosilicate glass (SiCOH) with CH₂ as a quarter of its bridges", "guest": "Cu", "method": "Plane-wave PAW DFT in our DFT code, at Γ, in fixed periodic cells with one added atom of the guest. Many starts were proposed by a learned potential, and r²SCAN found every structure here, with a cutoff of 330 eV, coarse grids and a held total spin. Energies are single points at those structures, with a free spin and the program's search for lower electronic states, in r²SCAN, r²SCAN+rVV10 and PBEsol at 570 eV, and in HSE06 and DD-PBE0 at 510 eV. (The cutoffs are smooth, and the program's warnings quote their upper ends, 10% higher.) Another method may prefer another site, spin or path than r²SCAN's. DD-PBE0 is PBE0 with 1/ε∞ of exact exchange, here 0.44. A full shell with a wide gap was tested for a magnetic state only in r²SCAN. There is no spin–orbit coupling, and no thermal or zero-point term. A cell's highest filled and lowest empty Kohn–Sham levels are given where they lie at the guest, shifted for its images, which can put them outside the gap.", "cells": "The film is modelled by 5 periodic cells, with no surface, which were chosen from 12 for a low energy and a wide gap. Each was built from chosen groups, with no dangling bond, by Wooten, Winer and Weaire's bond switching on our own rough springs, at a chosen 1.75 g/cm³, so its chemistry is assumed, and a deposited film has more defects. The learned potential PET-MAD-S 1.6 then relaxed each, with or without a brief anneal, and kept whichever of 50 or more local disturbances lowered it, and r²SCAN+rVV10 relaxed it to zero stress. This record uses 3 of them.", "check_against_measurements": "We found no measured energy of solution or charge level to check these against. Ten ions' bonds in silica, two silicate glasses and As₂Se₃ were a mean of 3.7% from those in X-ray absorption, and mostly too long, which missed our mark of 3%. The measured ions have compensating charges nearby, which these lack, and six are in a glass of another composition.", "known_errors": "Cells scatter by a median 0.14 eV, and in 10 trials another seed's first search moved the stablest energy by a mean of 0.15 eV (each about 6% of a typical one), and at worst by 0.65 eV. In cells four times as large, 9 energies at charge +1 moved by a mean of 0.02 eV (about 1%), 16 at +2 by 0.10 eV (2%), and 10 at higher charges by 0.25 eV (5%), and at worst by 0.53 eV. About a tenth of charged sites have a potential that is centred away from the guest, and can be further off. VASP's r²SCAN, at the same structures, differed from 21 energies of solution by a mean of 0.04 eV (1.5%). A search twice as hard found a site over 0.1 eV lower for 16 of 81 charges, and ended that much higher for 3. Real films have rarer and deeper sites, and other defects, than a few small cells do, and their density may differ.", "film_alone": {"atoms_in_a_cell": {"Si": 32, "C": 16, "O": 48, "H": 32}, "density_g_per_cm3": 1.85, "r²SCAN_permittivity_at_Γ_as_a_median_of_three_cells": {"static": 3.51, "optical": 2.25}, "gap_at_Γ_eV": {"r²SCAN": 5.6, "r²SCAN+rVV10": 5.43, "PBEsol": 5.04, "HSE06": 6.34, "DD-PBE0": 8.67}}, "definitions": "An energy of solution is that of moving one atom from its own crystal (fcc Cu, relaxed in each semilocal method on a dense mesh), or from the vacuum, to the lowest site found in a cell. Any electrons go to or from the middle of that method's gap. A real contact sets another Fermi level, and each eV higher adds the charge × 1 eV, so a negative energy needn't mean that the metal dissolves. A charge is the whole cell's, and needn't be the guest's oxidation state. Its images are corrected by Kumagai and Oba's scheme. Charges from −1 to +2 were tried. A learned potential relaxed over 100 starts in a cell, in its voids and its bonds, and at each charge r²SCAN relaxed the lowest few and some others. The guest replaces no atom, so a slow reaction with the film could end lower. A charge has values only if r²SCAN leaves no loose electron, hole or spin in the film in at least half of the cells, though the film's own bonds may take up or give a pair of electrons. A level under 0 or over the gap lies in a band. Two of the film's atoms count as bonded up to 0.33 Å over their covalent radii's sum, unless both are Si, Ge, B or P and they share two or more N, O or C neighbours. A bond is listed as broken or made only if their distance also changes by over 0.5 Å, and a metal's contacts with metals, Si or Ge aren't listed.", "stablest_charge_at_mid-gap": {"r²SCAN": "+1", "r²SCAN+rVV10": "+1", "PBEsol": "+1", "HSE06": "+1", "DD-PBE0": "+1"}, "its_mean_energy_of_solution_eV": {"from_its_crystal": {"r²SCAN": 2.54, "r²SCAN+rVV10": 2.45, "PBEsol": 2.64}, "from_the_free_atom": {"r²SCAN": -1.36, "r²SCAN+rVV10": -1.69, "PBEsol": -1.43, "HSE06": -1.08, "DD-PBE0": -1.3}}, "references'_moments_μB": {"the_free_atom": 1.0}, "mean_charge_levels_over_the_valence_edge_eV": {"r²SCAN": {"+2/+1": -0.71, "+1/−1": 3.13}, "r²SCAN+rVV10": {"+2/+1": -0.7, "+1/−1": 3.13}, "PBEsol": {"+2/+1": -0.86, "+1/−1": 2.85}, "HSE06": {"+2/+1": -0.38, "+1/−1": 3.84}, "DD-PBE0": {"+2/+1": 1.23, "+1/−1": 5.34}}, "methods_agree_on": {"the_stablest_charge": true, "the_sign_from_its_crystal": true, "the_sign_from_the_free_atom": true}, "by_charge": {"−1": {"mean_from_its_crystal_eV": {"r²SCAN": 3.21, "r²SCAN+rVV10": 3.27, "PBEsol": 3.3}, "mean_from_the_free_atom_eV": {"r²SCAN": -0.69, "r²SCAN+rVV10": -0.86, "PBEsol": -0.78, "HSE06": 0.26, "DD-PBE0": 0.7}, "r²SCAN_lowest_sites": {"cell 1": {"from_its_crystal_eV": 3.16, "charge_correction_in_that_eV": 0.47, "film's_bonds_changed": {"broken": {"C–H": 1}}, "neighbours_Å": "H 1.51, C 1.99", "guest's_Bader_charge_e": 0.25, "cell's_moment_μB": 0, "highest_filled_level": {"over_the_film's_valence_edge_eV": 3.42, "share_on_the_guest": 0.77}, "atoms_within_3.6_Å_of_the_guest_xyz": "H -1.31 0.11 -0.76; C 1.73 0.01 0.98; H -1.71 -0.50 1.83; H 2.54 -0.28 0.31; Si 1.66 1.78 1.33; O 1.07 2.70 0.11; H 2.30 0.81 -1.70; Si 1.50 -1.15 2.35; H -1.51 2.46 1.23; H 1.01 1.08 -2.83; O -1.31 -2.96 0.19; O 0.68 -2.52 1.95; C -1.98 -1.40 2.41; O 0.69 2.07 2.63; Si -0.92 -2.79 1.78; C 1.91 1.55 -2.41; O 0.57 -0.42 3.51"}, "cell 2": {"from_its_crystal_eV": 3.31, "charge_correction_in_that_eV": 0.49, "film's_bonds_changed": {"broken": {"C–H": 1}}, "neighbours_Å": "H 1.50, C 1.96", "guest's_Bader_charge_e": 0.24, "cell's_moment_μB": 0, "highest_filled_level": {"over_the_film's_valence_edge_eV": 3.65, "share_on_the_guest": 0.81}, "atoms_within_3.6_Å_of_the_guest_xyz": "H -1.03 -0.87 -0.66; C 1.38 1.02 0.94; H 2.18 0.29 1.12; H -1.43 0.02 2.54; Si 0.52 1.47 2.48; Si 1.99 2.40 -0.05; H -0.03 -0.88 3.01; C -0.54 0.07 3.18; O -1.55 2.84 -0.49; H -1.99 -2.71 0.54; O 2.31 2.08 -1.64; O 3.08 -0.40 -1.76"}, "cell 3": {"from_its_crystal_eV": 3.15, "charge_correction_in_that_eV": 0.47, "film's_bonds_changed": {"broken": {"C–H": 1}}, "neighbours_Å": "H 1.50, C 1.93", "guest's_Bader_charge_e": 0.24, "cell's_moment_μB": 0, "highest_filled_level": {"over_the_film's_valence_edge_eV": 3.42, "share_on_the_guest": 0.81}, "atoms_within_3.6_Å_of_the_guest_xyz": "H 0.02 0.48 1.43; C -0.12 -0.56 -1.84; H -1.03 -0.04 -2.20; H -1.59 2.10 -0.12; H 1.01 -1.38 2.27; H -1.53 -1.48 2.27; Si 1.23 0.03 -2.89; Si -0.48 -2.33 -2.07; O 2.72 -0.03 -2.17; H -1.32 1.89 2.76"}}}, "0": {"mean_from_its_crystal_eV": {"r²SCAN": 3.2, "r²SCAN+rVV10": 3.19, "PBEsol": 3.39}, "mean_from_the_free_atom_eV": {"r²SCAN": -0.69, "r²SCAN+rVV10": -0.95, "PBEsol": -0.68, "HSE06": 0.1, "DD-PBE0": 0.21}, "r²SCAN_lowest_sites": {"cell 1": {"from_its_crystal_eV": 3.13, "film's_bonds_changed": {"broken": {"C–H": 1}}, "neighbours_Å": "H 1.49, C 1.97, O 2.02", "guest's_Bader_charge_e": 0.66, "cell's_moment_μB": 1.0, "guest's_Hirshfeld_moment_μB": 0.5, "highest_filled_level": {"over_the_film's_valence_edge_eV": 1.95, "share_on_the_guest": 0.35}, "lowest_empty_level": {"over_the_film's_valence_edge_eV": 3.24, "share_on_the_guest": 0.45}, "atoms_within_3.6_Å_of_the_guest_xyz": "H -0.44 -1.18 -0.80; C 1.46 0.79 -1.06; O -0.55 1.04 1.64; H 2.21 0.00 -1.15; O 1.06 -2.17 1.57; Si 0.66 0.97 -2.68; O -2.77 1.12 0.31; Si -2.18 1.28 1.81; Si 0.47 0.89 2.97; Si 2.25 2.25 -0.26; H -2.75 -1.58 -0.69; O 2.01 0.73 2.50; O 0.07 -0.42 -3.27; H 1.61 -2.57 -1.31; O -0.61 2.01 -2.57; O 1.34 2.94 0.94; O 0.05 -0.58 3.53"}, "cell 2": {"from_its_crystal_eV": 3.26, "film's_bonds_changed": {"broken": {"C–H": 1}}, "neighbours_Å": "H 1.51, C 1.95, O 2.13", "guest's_Bader_charge_e": 0.64, "cell's_moment_μB": 1.0, "guest's_Hirshfeld_moment_μB": 0.5, "highest_filled_level": {"over_the_film's_valence_edge_eV": 1.8, "share_on_the_guest": 0.35}, "lowest_empty_level": {"over_the_film's_valence_edge_eV": 3.1, "share_on_the_guest": 0.44}, "atoms_within_3.6_Å_of_the_guest_xyz": "H -0.94 0.28 -1.14; C 1.03 1.63 0.29; O 0.10 -2.00 0.72; H 1.84 1.29 0.94; O -1.24 -0.51 2.31; H -2.05 1.99 0.35; Si -0.14 -1.73 2.35; Si 1.70 2.03 -1.35; O 1.87 0.77 -2.41; Si 0.06 2.95 1.20; H 1.44 -2.03 -2.14; Si 0.46 -3.24 -0.32; O 2.96 -1.35 0.59; H 1.22 0.07 3.13; C -1.81 2.82 1.02; C 1.40 -1.01 3.06; H -2.76 -0.62 -2.09"}, "cell 3": {"from_its_crystal_eV": 3.22, "film's_bonds_changed": {"broken": {"C–H": 1}}, "neighbours_Å": "H 1.49, C 1.97, O 2.12", "guest's_Bader_charge_e": 0.61, "cell's_moment_μB": 1.0, "guest's_Hirshfeld_moment_μB": 0.5, "highest_filled_level": {"over_the_film's_valence_edge_eV": 1.8, "share_on_the_guest": 0.35}, "lowest_empty_level": {"over_the_film's_valence_edge_eV": 3.08, "share_on_the_guest": 0.44}, "atoms_within_3.6_Å_of_the_guest_xyz": "H -0.99 0.75 -0.83; C 1.81 0.63 -0.47; O 0.26 -1.43 1.54; H 2.41 -0.13 0.02; H -2.97 -0.46 0.39; Si 2.06 0.50 -2.26; Si 1.11 -0.74 2.80; Si 2.16 2.30 0.14; Si -0.16 -3.00 1.17; O 1.46 -0.91 -2.79; O 0.51 0.72 3.17; O 1.12 2.89 1.26; O 0.61 -3.34 -0.19; O 2.64 -0.50 2.30; O -1.74 -2.99 0.91"}}}, "+1": {"mean_from_its_crystal_eV": {"r²SCAN": 2.54, "r²SCAN+rVV10": 2.45, "PBEsol": 2.64}, "mean_from_the_free_atom_eV": {"r²SCAN": -1.36, "r²SCAN+rVV10": -1.69, "PBEsol": -1.43, "HSE06": -1.08, "DD-PBE0": -1.3}, "r²SCAN_lowest_sites": {"cell 1": {"from_its_crystal_eV": 2.43, "charge_correction_in_that_eV": 0.43, "film's_bonds_changed": "none", "neighbours_Å": "O 1.91, O 1.93, O 2.55", "guest's_Bader_charge_e": 0.73, "cell's_moment_μB": 0, "highest_filled_level": {"over_the_film's_valence_edge_eV": -0.01, "share_on_the_guest": 0.86}, "lowest_empty_level": {"over_the_film's_valence_edge_eV": 4.1, "share_on_the_guest": 0.37}, "atoms_within_3.6_Å_of_the_guest_xyz": "O -0.73 -1.71 0.46; O 0.79 1.75 -0.11; O -0.05 1.21 2.24; Si 0.51 2.46 1.40; H 2.02 -2.14 0.38; Si -0.10 -3.00 -0.47; Si -2.04 -1.74 1.51; H -2.33 1.77 -1.16; O -1.68 -0.75 2.74; O -2.00 -0.75 -2.55; O -0.35 -2.66 -2.01; H -0.98 2.63 -1.86; Si 1.92 2.56 -1.10; C 1.68 -3.10 -0.01; O -3.28 -1.19 0.63; C -1.91 2.13 -2.12; Si -1.16 0.69 3.33"}, "cell 2": {"from_its_crystal_eV": 2.65, "charge_correction_in_that_eV": 0.44, "film's_bonds_changed": "none", "neighbours_Å": "O 1.88, O 1.91", "guest's_Bader_charge_e": 0.71, "cell's_moment_μB": 0, "highest_filled_level": {"over_the_film's_valence_edge_eV": -0.29, "share_on_the_guest": 0.83}, "atoms_within_3.6_Å_of_the_guest_xyz": "O 1.26 -0.22 -1.38; O -1.37 0.39 1.27; O 0.84 0.95 2.31; Si -0.70 1.32 2.49; O -2.78 -0.53 -0.65; H -0.83 1.25 -2.49; Si 0.46 -0.82 -2.77; Si -2.84 0.56 0.51; Si 2.86 -0.33 -0.84; C -1.07 0.26 -2.90; C 3.10 1.03 0.40; Si 2.45 0.73 2.14; H 1.19 3.13 -0.10; O 0.11 -2.36 -2.40; O 2.99 -1.76 -0.06; H 2.84 2.01 -0.01; Si -2.68 -0.42 -2.29; O -2.95 2.05 -0.11"}, "cell 3": {"from_its_crystal_eV": 2.53, "charge_correction_in_that_eV": 0.43, "film's_bonds_changed": "none", "neighbours_Å": "O 1.91, O 1.93", "guest's_Bader_charge_e": 0.73, "cell's_moment_μB": 0, "highest_filled_level": {"over_the_film's_valence_edge_eV": -0.16, "share_on_the_guest": 0.86}, "atoms_within_3.6_Å_of_the_guest_xyz": "O 0.38 0.58 -1.78; O -0.16 -0.40 1.88; O 2.01 -1.61 1.30; O -2.06 1.44 -1.48; O -2.64 -0.49 1.25; H 2.86 0.83 -0.30; Si -1.70 -0.08 2.48; Si -0.76 1.66 -2.42; Si 1.24 -1.02 2.59; Si 1.87 0.09 -2.44; C 2.99 -0.04 -0.96; O -0.04 -2.90 -1.60; Si 3.04 -1.64 0.00; H 0.71 3.15 -1.35"}}}, "+2": {"mean_from_its_crystal_eV": {"r²SCAN": 6.05, "r²SCAN+rVV10": 5.86, "PBEsol": 6.02}, "mean_from_the_free_atom_eV": {"r²SCAN": 2.15, "r²SCAN+rVV10": 1.73, "PBEsol": 1.94, "HSE06": 2.47, "DD-PBE0": 1.8}, "r²SCAN_lowest_sites": {"cell 1": {"from_its_crystal_eV": 5.99, "charge_correction_in_that_eV": 1.76, "film's_bonds_changed": "none", "neighbours_Å": "O 1.87, O 1.96, O 1.97, O 2.05", "guest's_Bader_charge_e": 1.25, "cell's_moment_μB": 1.0, "guest's_Hirshfeld_moment_μB": 0.68, "lowest_empty_level": {"over_the_film's_valence_edge_eV": -1.44, "share_on_the_guest": 0.67}, "atoms_within_3.6_Å_of_the_guest_xyz": "O 1.78 0.36 -0.46; O -1.79 0.06 0.79; O -0.72 1.73 -0.62; O -0.42 -1.95 0.49; Si -1.74 -1.47 1.40; Si -2.22 1.54 0.13; O 1.48 1.91 1.63; Si 2.37 1.83 0.27; Si 2.34 -0.30 -1.90; H -2.10 -1.03 -1.97; O 1.74 -1.77 -1.93; O 0.91 -0.14 3.08; Si 0.00 3.17 -1.22; Si 0.56 -3.34 0.55; O -1.35 -1.46 2.93"}, "cell 2": {"from_its_crystal_eV": 6.37, "charge_correction_in_that_eV": 1.58, "film's_bonds_changed": "none", "neighbours_Å": "O 1.88, O 1.91, O 2.07", "guest's_Bader_charge_e": 1.05, "cell's_moment_μB": 1.0, "guest's_Hirshfeld_moment_μB": 0.44, "lowest_empty_level": {"over_the_film's_valence_edge_eV": -1.77, "share_on_the_guest": 0.45}, "atoms_within_3.6_Å_of_the_guest_xyz": "O -1.30 -1.35 0.06; O 1.50 1.17 -0.13; O -0.45 1.60 1.24; H 1.60 -1.82 0.20; Si 0.98 2.38 0.95; Si -0.64 -2.60 1.03; C 1.17 -2.71 0.70; H -0.16 2.02 -2.36; H -2.16 2.04 -1.16; Si -2.98 -1.22 -0.25; Si 2.91 1.37 -1.05; Si -1.63 1.74 2.44; O -2.05 0.23 2.84; O -1.05 -2.18 2.55"}, "cell 3": {"from_its_crystal_eV": 5.79, "charge_correction_in_that_eV": 1.66, "film's_bonds_changed": "none", "neighbours_Å": "O 1.96, O 1.97, H 2.00, O 2.07, O 2.33", "guest's_Bader_charge_e": 1.2, "cell's_moment_μB": 1.0, "guest's_Hirshfeld_moment_μB": 0.63, "lowest_empty_level": {"over_the_film's_valence_edge_eV": -1.54, "share_on_the_guest": 0.62}, "atoms_within_3.6_Å_of_the_guest_xyz": "O 0.80 -0.56 1.70; O -0.55 0.63 -1.79; H -1.62 0.82 0.82; O 0.79 -1.73 -0.81; O 1.31 1.79 -0.70; C -1.68 0.69 1.92; O -1.67 -2.11 -0.25; Si 0.95 1.30 -2.25; Si -0.51 -0.47 2.78; Si -0.30 -2.93 -0.48; O 2.92 -0.67 0.16; Si 2.38 -1.35 -1.23; Si 2.48 -0.78 1.71; H -1.59 1.71 2.31; Si -2.12 0.71 -2.43; C 2.14 -0.09 -2.57; O -3.04 1.32 -1.25; Si 1.59 3.16 0.16"}}}}, "doubts": ["Some of these results are doubtful; see the notes after them."], "notes_on_the_results": {"doubts": ["At charge +2 in cell 2, the program questions the state or energy in HSE06 (gap_may_close).", "At charge +2 in cell 2, the charge may only just stay at the guest, as it didn't in the search's first look, which can have been at another site.", "At charge +2, the cells' sites rank quite differently in HSE06 and DD-PBE0 than in r²SCAN, so the mean there is probably too high, and its levels unsure."]}, "run_times": ["the guest's starting places, by geometry alone, 3 runs: 9 to 10 s each on 4 vCPUs (AMD EPYC).", "relaxations with a learned potential, and not DFT, 24 runs (129 atoms): 5 to 28 s each on one shared H100.", "relaxations at each charge, in r²SCAN at the searches' cutoff, in our DFT code, 3 runs (129 atoms): 82 to 102 s each on one H200.", "single points in r²SCAN, then r²SCAN+rVV10, then PBEsol, with the search for lower states, in our DFT code, 15 runs (128 to 129 atoms): 62 to 245 s each on 8 vCPUs (AMD EPYC, Intel Xeon).", "single points in HSE06, then DD-PBE0, with the search for lower states, in our DFT code, 15 runs (128 to 129 atoms): 14 to 49 s each on one H200.", "relaxations at each charge, in r²SCAN at the searches' cutoff, in our DFT code, 3 runs (129 atoms): 414 to 601 s each on 4 vCPUs (Intel Xeon).", "relaxations of the film with the guest taken out, in r²SCAN at the searches' cutoff, in our DFT code, 3 runs (128 atoms): 242 to 305 s each on 4 vCPUs (Intel Xeon).", "the free atom in r²SCAN, in our DFT code (1 atoms): 21 s on 8 vCPUs (AMD EPYC).", "the free atom in r²SCAN+rVV10, in our DFT code (1 atoms): 31 s on 8 vCPUs (AMD EPYC).", "the free atom in PBEsol, in our DFT code (1 atoms): 10 s on 8 vCPUs (AMD EPYC).", "the free atom in HSE06, in our DFT code (1 atoms): 35 s on 8 vCPUs (AMD EPYC).", "the free atom in DD-PBE0, in our DFT code (1 atoms): 51 s on 8 vCPUs (AMD EPYC).", "the guest's own crystal, relaxed in r²SCAN, in our DFT code (1 atoms): 8 s on 8 vCPUs (AMD EPYC).", "the guest's own crystal, relaxed in r²SCAN+rVV10, in our DFT code (1 atoms): 10 s on 8 vCPUs (AMD EPYC).", "the guest's own crystal, relaxed in PBEsol, in our DFT code (1 atoms): 7 s on 8 vCPUs (AMD EPYC)."]}